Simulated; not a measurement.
{"formula": "CuSeS", "space_group": "Pmn2_1", "property": "plasma frequency and Fermi velocity", "method": {"name": "r²SCAN", "program": "The DFT code and BoltzTraP2 26.3.1", "known_error": "In our tests on 28 metals, its plasma frequencies missed the measured ones by 13% in the median and were mostly too high, most of all in the magnets Fe and FeSn, at 1.7 and 2.6 times the measured."}, "notes": ["BoltzTraP2 interpolated the bands from 798 irreducible k-points. The sums over the Fermi surface are at 300 K, without spin–orbit coupling. The plasma frequency is Drude's, unscreened. All electrons are taken to have one mean free path λ, which isn't calculated. Correlations that make electrons heavier are left out."], "values": {"plasma_frequency_eV": 4.65, "rms_fermi_velocity_1e5_m_per_s": 5.76, "resistivity_times_mean_free_path_1e-16_ohm_m2": 13.4, "lowest_plasma_frequency_eV": 4.18, "highest_plasma_frequency_eV": 5.0, "resistivity_times_mean_free_path_along_best_axis_1e-16_ohm_m2": 11.6, "resistivity_times_mean_free_path_along_worst_axis_1e-16_ohm_m2": 15.8}, "structure": {"cell": {"a": 3.677, "b": 4.883, "c": 5.995}, "sites": [["Cu", "2a", 0, 0.224, 0], ["Se", "2a", 0, 0.4299, 0.389], ["S", "2a", 0, 0.0714, 0.6085]], "relaxed_in": "r²SCAN", "starting_structure": "a calculated one from the Open Quantum Materials Database"}, "ground_state": {"method": "r²SCAN", "program": "dft", "energy_above_hull_meV_per_atom": 50, "magnetic_order": "none"}, "notes_on_the_results": {"notes": ["The plasma frequency is 5.00 eV along b, 4.74 along a and 4.18 along c, with a root mean square of 4.65. On their own k-mesh, these sums have 0.45 states per eV and atom at the Fermi level.", "The resistivity times λ is 11.6 × 10⁻¹⁶ Ω m² along b, 13.4 along a and 15.8 along c, with a harmonic mean of 13.4."]}, "run_times": {"this_property": ["r²SCAN single point with band energies (6 atoms, 400 k-points, bands at 128 k-points): 23 s on 4 vCPUs (Intel Xeon).", "r²SCAN single point with band energies, 4 runs (6 atoms, 400 k-points): from 9 s (bands at 315 k-points) to 15 s (bands at 798 k-points) on 16 vCPUs (AMD EPYC), summing to 46 s.", "BoltzTraP2, band interpolation and Boltzmann transport, 3 runs (6 atoms, 3 bands): from 4 s (128 irreducible k-points) to 8 s (798 irreducible k-points) on 4 vCPUs (AMD EPYC), summing to 18 s.", "Together these used 15 vCPU-minutes."]}}